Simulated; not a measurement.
{"material": "amorphous Ta₀.₇Lu₀.₃O₂.₂ on SiGe", "family": "amorphous insulators on silicon, germanium and other cubic channels", "design": {"channel": "SiGe", "host": "Ta", "guest": "Lu", "share": 0.3, "nitrogen": 0}, "what": "one cell of amorphous Ta₀.₇Lu₀.₃O₂.₂", "formula": "Lu9Ta21O66", "method": "Quenched from the melt with the learned potential PET-MAD, which also gave the vibrations, and relaxed with its cell in r²SCAN (our DFT code). The gap with vibrations is from one snapshot, so its difference from the gap at rest is noisy. A gap is at Γ. It passes over one filled level for every 20 anions, and up to as many empty ones that are spread over fewer than ten atoms. The optical permittivity is from r²SCAN in VASP.", "check_against_measurements": {"summary": "This method failed its check, against internal photoemission from one group on 12 channels and photoemission from seven groups on silicon. Between channels, a change in the insulator's conduction edge over the channel's valence edge was 0.68 eV off (root mean square), where 0.5 was allowed and predicting no change gives 0.70. A change of insulator was 0.69 eV off for electrons, against 0.64, and 0.87 for holes, against 0.92. Without silica, both were about twice as far off as predicting no change. Against internal photoemission, the conduction edges of insulators other than silica lay 0.5 eV too low on silicon, on average, and 0.5 eV too high on germanium. Barriers for holes were 0.7 eV too high on average, and Al₂O₃'s and HfO₂'s on silicon 0.9 to 2.3 eV too high. Nine of the alloy channels weren't compared, SiGe among them. The channel's gap, which the barrier for electrons subtracts, is unchecked, as are the density, the permittivity and the bonds.", "properties": {}}, "caveats": ["By our own rule, a cell is partly crystallised if its cations' strongest Bragg peak is over half a perfect crystal's. Glassy ones have 0.15 to 0.4 of it, and some lie between.", "The hybrid's gaps of these glasses can miss those of real films by about 2 eV either way. Silica's is 9.9 eV against a measured 8.9 (Afanas'ev and Stesmans, 2000)."], "quench_ps": 13.8, "partly_crystallised": false, "density_g_cm3": 7.758, "optical_permittivity_zz": 3.901, "gap_ev": {"r2scan": 3.997, "hse06": 5.109, "dielectric_dependent_pbe0": 5.938, "dielectric_dependent_pbe0_with_vibrations": 5.543}, "cations": {"Lu": {"anions_around": 6.556, "median_bond_angstrom": 2.267}, "Ta": {"anions_around": 5.619, "median_bond_angstrom": 1.966}}, "largest_force_left_ev_angstrom": 0.03, "structure_from_learned_potential": {"lattice_angstrom": [[11.078, 0.0, 0.0], [0.0, 11.078, 0.0], [0.0, 0.0, 11.078]], "sites_fractional": [["O", 0.7955, 0.0326, 0.2494], ["Lu", 0.8036, 0.6915, 0.8849], ["O", 0.2751, 0.2901, 0.4226], ["O", 0.1112, 0.2445, 0.6173], ["Ta", 0.2393, 0.4474, 0.3616], ["O", 0.905, 0.1472, 0.4334], ["O", 0.3872, 0.7714, 0.805], ["Ta", 0.5073, 0.6702, 0.8609], ["O", 0.6389, 0.7805, 0.83], ["O", 0.7983, 0.5048, 0.771], ["O", 0.3658, 0.5461, 0.9147], ["O", 0.597, 0.8779, 0.6163], ["O", 0.1675, 0.8533, 0.7886], ["O", 0.9242, 0.8912, 0.446], ["Lu", 0.2088, 0.1702, 0.973], ["Ta", 0.4818, 0.9498, 0.5035], ["O", 0.8344, 0.4711, 0.4006], ["O", 0.8536, 0.8, 0.7247], ["Ta", 0.9166, 0.3215, 0.3724], ["O", 0.7479, 0.2306, 0.9675], ["O", 0.2534, 0.113, 0.7927], ["O", 0.0487, 0.0173, 0.5949], ["Ta", 0.9674, 0.1666, 0.6187], ["Ta", 0.3169, 0.9497, 0.804], ["Ta", 0.0843, 0.8512, 0.9508], ["O", 0.1869, 0.3734, 0.9809], ["O", 0.9938, 0.7155, 0.8912], ["O", 0.8691, 0.2933, 0.2207], ["O", 0.011, 0.1768, 0.022], ["O", 0.4601, 0.2302, 0.2444], ["O", 0.624, 0.0148, 0.4315], ["O", 0.3596, 0.3792, 0.6581], ["Ta", 0.7643, 0.4044, 0.9266], ["Lu", 0.0169, 0.3645, 0.1033], ["O", 0.3438, 0.9995, 0.2236], ["Ta", 0.3077, 0.1359, 0.305], ["O", 0.9136, 0.1745, 0.7796], ["O", 0.5028, 0.2038, 0.698], ["Ta", 0.7262, 0.8961, 0.1541], ["O", 0.7449, 0.7351, 0.0783], ["O", 0.7708, 0.6459, 0.5259], ["O", 0.4087, 0.2344, 0.9828], ["O", 0.6516, 0.5647, 0.9252], ["O", 0.7992, 0.0279, 0.6002], ["Ta", 0.627, 0.5831, 0.1065], ["O", 0.7116, 0.0359, 0.8266], ["O", 0.7409, 0.824, 0.3246], ["O", 0.9771, 0.5552, 0.609], ["Ta", 0.796, 0.9961, 0.4132], ["Ta", 0.73, 0.9158, 0.71], ["Ta", 0.4019, 0.3263, 0.126], ["O", 0.2443, 0.2303, 0.1635], ["O", 0.2822, 0.742, 0.2132], ["O", 0.314, 0.4555, 0.212], ["O", 0.1472, 0.5925, 0.3358], ["Lu", 0.3058, 0.1959, 0.6131], ["Ta", 0.1143, 0.7006, 0.1934], ["O", 0.7696, 0.4781, 0.0833], ["Lu", 0.3818, 0.8637, 0.0935], ["O", 0.454, 0.8132, 0.4202], ["Ta", 0.0965, 0.9551, 0.4355], ["Lu", 0.5597, 0.1497, 0.878], ["O", 0.2019, 0.6994, 0.5896], ["O", 0.5675, 0.9194, 0.1404], ["Ta", 0.2023, 0.5449, 0.9499], ["Lu", 0.2762, 0.7345, 0.417], ["O", 0.9341, 0.662, 0.2691], ["Lu", 0.0477, 0.7132, 0.6952], ["Ta", 0.8789, 0.1087, 0.9377], ["Ta", 0.5323, 0.3761, 0.6924], ["O", 0.2474, 0.9178, 0.4903], ["O", 0.7969, 0.9841, 0.028], ["O", 0.3923, 0.9837, 0.6568], ["O", 0.3964, 0.1002, 0.4543], ["Ta", 0.796, 0.6581, 0.3563], ["O", 0.9808, 0.9735, 0.8924], ["O", 0.2053, 0.7176, 0.0084], ["Ta", 0.8267, 0.4923, 0.5968], ["O", 0.529, 0.4425, 0.1065], ["O", 0.9284, 0.3951, 0.9334], ["O", 0.1409, 0.0914, 0.3452], ["O", 0.6505, 0.4081, 0.5826], ["Lu", 0.3089, 0.5676, 0.6687], ["O", 0.2272, 0.9627, 0.9864], ["O", 0.5036, 0.5601, 0.7245], ["O", 0.0276, 0.8313, 0.1133], ["O", 0.8836, 0.3243, 0.5654], ["O", 0.6573, 0.6004, 0.2732], ["O", 0.1537, 0.5638, 0.7916], ["O", 0.4464, 0.9839, 0.911], ["O", 0.6063, 0.3502, 0.8436], ["O", 0.502, 0.6947, 0.0415], ["O", 0.0695, 0.3702, 0.3234], ["O", 0.0862, 0.55, 0.0981], ["O", 0.3328, 0.5372, 0.4688], ["O", 0.1092, 0.8179, 0.3351]]}, "structure_after_r2scan": {"lattice_angstrom": [[10.805, -0.198, 0.033], [-0.198, 10.822, 0.025], [0.033, 0.025, 11.775]], "sites_fractional": [["O", 0.7857, 0.0446, 0.2573], ["Lu", 0.8127, 0.7853, 0.92], ["O", 0.3008, 0.2786, 0.4306], ["O", 0.1244, 0.2438, 0.6233], ["Ta", 0.2529, 0.434, 0.3777], ["O", 0.9065, 0.1441, 0.4288], ["O", 0.3876, 0.7664, 0.7842], ["Ta", 0.5139, 0.6815, 0.8556], ["O", 0.6396, 0.8066, 0.8304], ["O", 0.7405, 0.4455, 0.7339], ["O", 0.3736, 0.5452, 0.907], ["O", 0.5833, 0.876, 0.6236], ["O", 0.1609, 0.8653, 0.7972], ["O", 0.9173, 0.8872, 0.4426], ["Lu", 0.2152, 0.1804, 0.9789], ["Ta", 0.4664, 0.9331, 0.511], ["O", 0.8272, 0.4596, 0.3999], ["O", 0.8559, 0.8187, 0.7278], ["Ta", 0.9236, 0.3164, 0.3729], ["O", 0.7498, 0.2356, 0.9494], ["O", 0.27, 0.1241, 0.8055], ["O", 0.051, 0.0159, 0.5848], ["Ta", 0.973, 0.1685, 0.6161], ["Ta", 0.3184, 0.9549, 0.8031], ["Ta", 0.0952, 0.8453, 0.961], ["O", 0.1795, 0.3808, 0.9836], ["O", 0.9917, 0.7093, 0.8983], ["O", 0.9195, 0.3104, 0.2198], ["O", 0.0034, 0.1869, 0.0024], ["O", 0.4801, 0.2197, 0.2493], ["O", 0.6175, 0.9934, 0.4372], ["O", 0.371, 0.3859, 0.667], ["Ta", 0.754, 0.4187, 0.8997], ["Lu", 0.984, 0.387, 0.0621], ["O", 0.3394, 0.985, 0.2318], ["Ta", 0.3213, 0.1259, 0.309], ["O", 0.9325, 0.1549, 0.772], ["O", 0.5175, 0.2065, 0.7044], ["Ta", 0.7174, 0.9131, 0.1627], ["O", 0.7494, 0.7497, 0.095], ["O", 0.7491, 0.6381, 0.5045], ["O", 0.4145, 0.2262, 0.0032], ["O", 0.6859, 0.5936, 0.9153], ["O", 0.796, 0.0331, 0.589], ["Ta", 0.6427, 0.5851, 0.0901], ["O", 0.7164, 0.0434, 0.8168], ["O", 0.7363, 0.823, 0.3173], ["O", 0.935, 0.5642, 0.6338], ["Ta", 0.7902, 0.9943, 0.4133], ["Ta", 0.7259, 0.9243, 0.7018], ["Ta", 0.4149, 0.3187, 0.142], ["O", 0.2555, 0.2225, 0.1728], ["O", 0.2732, 0.7332, 0.2057], ["O", 0.3392, 0.4428, 0.2389], ["O", 0.1505, 0.5727, 0.3314], ["Lu", 0.3215, 0.1965, 0.6146], ["Ta", 0.1026, 0.6872, 0.2099], ["O", 0.7801, 0.4733, 0.0631], ["Lu", 0.3727, 0.8588, 0.0924], ["O", 0.4503, 0.7861, 0.439], ["Ta", 0.0974, 0.9503, 0.4381], ["Lu", 0.5563, 0.1561, 0.8812], ["O", 0.1875, 0.696, 0.5921], ["O", 0.5546, 0.9216, 0.15], ["Ta", 0.2092, 0.5525, 0.9413], ["Lu", 0.2634, 0.7202, 0.4236], ["O", 0.9269, 0.6489, 0.2712], ["Lu", 0.0388, 0.7104, 0.7097], ["Ta", 0.8741, 0.1089, 0.9219], ["Ta", 0.546, 0.3839, 0.6983], ["O", 0.2544, 0.9105, 0.4871], ["O", 0.7737, 0.9911, 0.0263], ["O", 0.3792, 0.9908, 0.6562], ["O", 0.406, 0.0894, 0.4518], ["Ta", 0.7791, 0.6538, 0.3478], ["O", 0.9588, 0.9501, 0.9158], ["O", 0.2334, 0.7301, 0.9835], ["Ta", 0.8021, 0.4796, 0.5751], ["O", 0.531, 0.4478, 0.0911], ["O", 0.9223, 0.4124, 0.8908], ["O", 0.1461, 0.0871, 0.3518], ["O", 0.6251, 0.4055, 0.5581], ["Lu", 0.3162, 0.5803, 0.6722], ["O", 0.2231, 0.9747, 0.9935], ["O", 0.5194, 0.5701, 0.7298], ["O", 0.0373, 0.8188, 0.1126], ["O", 0.8833, 0.3173, 0.5624], ["O", 0.654, 0.5879, 0.2527], ["O", 0.1598, 0.5667, 0.7913], ["O", 0.4486, 0.9746, 0.9084], ["O", 0.5794, 0.358, 0.8626], ["O", 0.5136, 0.6967, 0.0255], ["O", 0.0831, 0.3598, 0.4004], ["O", 0.0901, 0.5613, 0.0899], ["O", 0.3298, 0.5364, 0.4831], ["O", 0.1045, 0.8093, 0.3415]]}, "run_times": ["r²SCAN and HSE06 on the channel's crystal in our DFT code (8 atoms): 40 s on 16 vCPUs (AMD EPYC).", "melt, quench and vibrations of the glass with PET-MAD, 5 runs (96 atoms): 981 to 3,598 s each on 4 vCPUs (AMD EPYC, Intel Xeon).", "r²SCAN relaxation of the glass in our DFT code, 5 runs (96 atoms): 207 to 606 s each on 16 vCPUs (AMD EPYC, Intel Xeon).", "levels of the glass in our DFT code, once with HSE06 and twice with dielectric-dependent PBE0, 5 runs (96 atoms): 291 to 704 s each on 16 vCPUs (AMD EPYC, Intel Xeon).", "melt and quench of the insulator on the channel with PET-MAD, 10 runs (219 atoms): 539 to 1,274 s each on 16 vCPUs (Intel Xeon).", "r²SCAN relaxation of the stack in our DFT code, 10 runs (219 atoms): 203 to 470 s each on 16 vCPUs (AMD EPYC, Intel Xeon).", "melt, quench and vibrations of the glass with PET-MAD, with no result as it passed its time limit: 14,404 s on 4 vCPUs (Intel Xeon)."]}